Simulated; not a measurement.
{"formula": "PbVBr4", "space_group": "C2/m", "property": "band gap", "method": {"name": "HSE06, without phonons or spin–orbit coupling, but for the values that name the coupling", "program": "dft", "known_error": "In our tests on 44 magnetic insulators of 3d metals, HSE06 missed the measured gap, mostly an edge of absorption, by 0.7 eV on average, and was usually too wide."}, "notes": ["The least direct gap is taken within one spin.", "HSE06's band edges were sought on its k-mesh, at points where the ground state's bands lie at or near their edges, and where its own levels pointed to a narrower gap. So a place that symmetry doesn't fix is usually taken from those bands, and is only rough.", "Excitations within a partly filled d shell can absorb light far below this gap.", "That is with the moments along c, and is only an estimate, since a magnet's band edges may be other states in the two methods.", "Coordinates of k are in the reciprocal axes of the conventional cell.", "The remaining notes are on the crystal's structure and ground state.", "r²SCAN+U+rVV10 can choose the wrong magnetic order, or give one to a crystal that really has none."], "caution": "The crystal's structure or ground state is in some doubt; see the notes after the results.", "structure": {"cell": {"a": 12.559, "b": 4.016, "c": 7.323, "beta": 102.27}, "sites": [["Pb", "2a", 0, 0, 0], ["V", "2d", 0, 0.5, 0.5], ["Br", "4i", 0.12, 0, 0.4039], ["Br", "4i", 0.367, 0, 0.1625]], "relaxed_in": "r²SCAN+U+rVV10 (U = 1 eV on V)", "starting_structure": "a calculated one from the Alexandria database"}, "values": {"band_gap_eV": 2.98, "gap_type": "indirect, but nearly direct", "valence_top_at": "near k = (0.7, 0, 0.01)", "conduction_bottom_at": "Γ", "least_direct_gap_eV": 3.0, "least_direct_gap_at": "near k = (0.42, 0, 0)", "band_gap_with_spin_orbit_eV": 2.57, "sizes_of_the_largest_moments_within_atomic_spheres_μB": {"V": 2.62}}, "ground_state": {"method": "r²SCAN+U+rVV10", "program": "dft", "energy_above_hull_meV_per_atom": 52, "band_gap_eV": 2.34, "band_gap_with_spin_orbit_eV": 1.93, "magnetic_order": "ferromagnetic", "kind_of_order_is_decided_in_this_method": false}, "notes_on_the_results": {"notes": ["Both edges belong to the majority spin.", "The gap with spin–orbit coupling is HSE06's, less the 0.41 eV that the coupling takes from the gap in r²SCAN+U+rVV10 on this structure.", "The remaining notes are on the crystal's structure and ground state.", "The magnetic order is undecided, since the lowest states are too close to rank with confidence.", "The gap depends on the order: in r²SCAN+U+rVV10 and on the same k-points, another state, with opposed spins and no net moment, has a gap that is 0.13 eV wider."]}, "run_times": {"this_property": ["HSE06 single point with band energies (6 atoms, 45 k-points, bands at 8 k-points, spin-polarised): 28 s on 16 vCPUs (Intel Xeon)."]}}